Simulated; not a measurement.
{"material": "Ga0.75Sc0.25N with Gd on 4.17% of the cation sites, stress-free", "series": ["Wurtzites with 2 Gd on cation sites, in a cell of 48 formula units, stress-free: the host changes", "Ga0.75Sc0.25N with 2 X on cation sites, in a cell of 48 formula units, stress-free: the element X changes", "Ga0.75Sc0.25N with n Gd on cation sites, in a cell of 48 formula units, stress-free: the number n changes"], "method": "Plane-wave PAW DFT in our DFT code, with static nuclei, in a neutral periodic cell of 48 formula units, Ga34Sc12Gd2N48. Structures were searched with the learned potential PET-MAD, which also proposed the steps, and relaxed on r²SCAN+rVV10's forces at the k-point (¼, ¼, ¼). Values in r²SCAN, PBEsol and LDA are each relaxed again in that functional, on its own lattice, and HSE06's are single points on the r²SCAN+rVV10 structures. Energies, gaps and charges are taken on four k-points that include Γ, after a search for lower electronic states, which also tries spin in the main method, and in the others if the gap is narrow. A gap is between the last filled and the first empty level there, a defect's included. The smooth cutoff is centred at 570 eV, or 510 eV in HSE06. The cell's size and c/a are free, and it keeps its hexagonal or cubic shape. The cations are in one fixed quasi-random arrangement. The 4f shell of Gd is held in the core. Coordinations are Hoppe's effective ones, with their weighted bond lengths. The layered structure is the wurtzite's own cell, relaxed with each column's mean buckling held at zero, so it needn't be a minimum. Rock salt and zinc blende have a quasi-random arrangement of their own. Two cells' levels are lined up by the mean electrostatic potential at their N atoms. There is no vibrational, surface or interface energy.", "known_errors": ["The checks against measurements give mean differences, for r²SCAN+rVV10 unless another method is named. Our marks were set beforehand. A value's is in brackets, and changes between compositions or stresses have to be within 50% of their size, with 80% going the right way.", "The lattice constant a, against AlScN and GaScN films: 0.8% off on 13 values (mark 1%); the changes are 31% off; 9 of 9 go the right way. This met our marks.", "The ratio c/a, against AlScN, AlBN, GaScN and ZnMgO films: 0.9% off on 20 values (mark 1.5%); the changes are 33% off; 12 of 12 go the right way. This met our marks.", "The HSE06 gap, against AlScN, AlBN, AlYN and ZnMgO films: 12% off on 13 values (mark 10%); the changes are 39% off; 7 of 8 go the right way. This missed our marks.", "The dopant's share past which rock salt is lower than wurtzite, against where it first appears in films: 33% off on 4 values (mark 25%). This missed our marks. It's 49% against 35 to 40% in AlScN, 37% against 58% in ZnMgO, and 19% against 30% in AlCrN.", "Other dopants weren't checked, nor the effects of vacancies or strain.", "VASP's r²SCAN+rVV10 differs by 1% on 7 energies (of 339 meV per formula unit on average).", "In undoped crystals, on 33 energies (of 350 meV per formula unit on average), the differences from the RPA are 3% for r²SCAN+rVV10, 5% for r²SCAN, 9% for PBEsol, 6% for LDA and 4% for HSE06.", "A doped cell's stress-free phases are searched twice, the second time harder. So a lower form may remain.", "Another quasi-random arrangement of the dopants changed 36 energies between phases by 5% on average, and 27 meV per formula unit at most."], "energy_over_the_wurtzite_phase_meV_per_formula_unit": {"layered hexagonal (held flat)": {"r²SCAN+rVV10": 249.6, "r²SCAN": 260.0, "PBEsol": 227.0, "LDA": 230.4, "HSE06": 257.2, "methods_agree_on_the_sign": "yes"}, "rock salt": {"r²SCAN+rVV10": 459.2, "r²SCAN": 514.8, "PBEsol": 428.5, "LDA": 425.6, "HSE06": 522.9, "methods_agree_on_the_sign": "yes"}, "zinc blende": {"r²SCAN+rVV10": 64.3, "r²SCAN": 63.6, "PBEsol": 58.0, "LDA": 58.9, "HSE06": 68.5, "methods_agree_on_the_sign": "yes"}}, "lowest_of_these": {"r²SCAN+rVV10": "wurtzite", "r²SCAN": "wurtzite", "PBEsol": "wurtzite", "LDA": "wurtzite", "HSE06": "wurtzite"}, "changes": {"from": "GaN with Sc on 25% of the cation sites, stress-free", "the layered hexagonal (held flat) phase's energy over the wurtzite phase's, in meV per formula unit": {"r²SCAN+rVV10": -18.6, "r²SCAN": -18.8, "PBEsol": -21.3, "LDA": -21.7, "HSE06": -18.9, "methods_agree_on_the_sign": "yes"}, "the rock salt phase's energy over the wurtzite phase's, in meV per formula unit": {"r²SCAN+rVV10": -13.2, "r²SCAN": -14.0, "PBEsol": -18.3, "LDA": -18.0, "HSE06": -13.9, "methods_agree_on_the_sign": "yes"}, "the zinc blende phase's energy over the wurtzite phase's, in meV per formula unit": {"r²SCAN+rVV10": 12.4, "r²SCAN": 12.0, "PBEsol": 11.2, "LDA": 11.8, "HSE06": 11.9, "methods_agree_on_the_sign": "yes"}, "the wurtzite phase's gap, in eV": {"r²SCAN+rVV10": -0.06, "r²SCAN": -0.05, "PBEsol": -0.05, "LDA": -0.07, "HSE06": -0.07, "methods_agree_on_the_sign": "yes"}, "the wurtzite phase's last filled and first empty levels, in eV": {"HSE06": [-0.05, -0.12]}}, "phases": {"wurtzite": {"search": "PET-MAD relaxed 51 starts, of which 51 kept this phase, and r²SCAN+rVV10 refined 2.", "r²SCAN+rVV10": {"a_A": 3.297, "c_A": 5.207, "c_over_a": 1.579, "mean_u": 0.3855, "least_and_most_buckling_of_a_column_A": [0.37, 0.68], "volume_per_cation_site_A3": 24.51, "by_element": {"Ga": {"coordination": 4.0, "bond_A": 1.958, "bader_charge_e": 1.64}, "Sc": {"coordination": 4.0, "bond_A": 2.081, "bader_charge_e": 1.89}, "Gd": {"coordination": 4.0, "bond_A": 2.234, "bader_charge_e": 1.89}, "N": {"coordination": 3.8, "bond_A": 1.987, "bader_charge_e": -1.72}}}, "r²SCAN": {"a_A": 3.303, "c_A": 5.223}, "PBEsol": {"a_A": 3.298, "c_A": 5.209}, "LDA": {"a_A": 3.268, "c_A": 5.159}, "gap_eV": {"r²SCAN+rVV10": 2.77, "r²SCAN": 2.78, "PBEsol": 2.33, "LDA": 2.52, "HSE06": 3.59}}, "layered hexagonal (held flat)": {"r²SCAN+rVV10": {"a_A": 3.445, "c_A": 4.601, "c_over_a": 1.336, "mean_u": 0.5, "least_and_most_buckling_of_a_column_A": [0.0, 0.0], "volume_per_cation_site_A3": 23.64, "by_element": {"Ga": {"coordination": 3.9, "bond_A": 1.989, "bader_charge_e": 1.67}, "Sc": {"coordination": 4.6, "bond_A": 2.123, "bader_charge_e": 1.9}, "Gd": {"coordination": 4.8, "bond_A": 2.258, "bader_charge_e": 1.9}, "N": {"coordination": 4.0, "bond_A": 2.026, "bader_charge_e": -1.73}}}, "r²SCAN": {"a_A": 3.448, "c_A": 4.627}, "PBEsol": {"a_A": 3.448, "c_A": 4.593}, "LDA": {"a_A": 3.418, "c_A": 4.547}, "gap_eV": {"r²SCAN+rVV10": 1.83, "r²SCAN": 1.82, "PBEsol": 1.41, "LDA": 1.61, "HSE06": 2.59}, "last_filled_and_first_empty_levels'_shifts_from_the_wurtzite_phase_eV": {"HSE06": [0.85, -0.14]}}, "rock salt": {"search": "PET-MAD relaxed 51 starts, of which 51 kept this phase, and r²SCAN+rVV10 refined 2.", "r²SCAN+rVV10": {"a_A": 4.331, "volume_per_cation_site_A3": 20.31, "by_element": {"Ga": {"coordination": 5.9, "bond_A": 2.136, "bader_charge_e": 1.7}, "Sc": {"coordination": 5.9, "bond_A": 2.199, "bader_charge_e": 1.92}, "Gd": {"coordination": 5.9, "bond_A": 2.296, "bader_charge_e": 1.92}, "N": {"coordination": 5.8, "bond_A": 2.155, "bader_charge_e": -1.76}}}, "r²SCAN": {"a_A": 4.341}, "PBEsol": {"a_A": 4.332}, "LDA": {"a_A": 4.293}, "gap_eV": {"r²SCAN+rVV10": 1.71, "r²SCAN": 1.71, "PBEsol": 1.19, "LDA": 1.24, "HSE06": 2.49}, "last_filled_and_first_empty_levels'_shifts_from_the_wurtzite_phase_eV": {"HSE06": [0.62, -0.47]}}, "zinc blende": {"search": "PET-MAD relaxed 51 starts, of which 51 kept this phase, and r²SCAN+rVV10 refined 2.", "r²SCAN+rVV10": {"a_A": 4.617, "volume_per_cation_site_A3": 24.61, "by_element": {"Ga": {"coordination": 4.0, "bond_A": 1.963, "bader_charge_e": 1.62}, "Sc": {"coordination": 4.0, "bond_A": 2.073, "bader_charge_e": 1.88}, "Gd": {"coordination": 4.0, "bond_A": 2.227, "bader_charge_e": 1.87}, "N": {"coordination": 3.9, "bond_A": 1.99, "bader_charge_e": -1.7}}}, "r²SCAN": {"a_A": 4.627}, "PBEsol": {"a_A": 4.618}, "LDA": {"a_A": 4.576}, "gap_eV": {"r²SCAN+rVV10": 2.63, "r²SCAN": 2.63, "PBEsol": 2.18, "LDA": 2.37, "HSE06": 3.46}, "last_filled_and_first_empty_levels'_shifts_from_the_wurtzite_phase_eV": {"HSE06": [-0.08, -0.21]}}}, "r²SCAN+rVV10_structure_of_the_wurtzite_phase": {"cell_A": [[9.892, 0.0, 0.0], [0.0, 11.422, 0.0], [0.0, 0.0, 10.413]], "fractional_positions": {"Ga": "0.9990 0.0033 0.0005; 0.1638 0.2500 0.0007; 0.0014 0.1622 0.2508; 0.1650 0.4059 0.2496; 0.9960 0.9992 0.5008; 0.1559 0.2523 0.5023; 0.9974 0.1607 0.7514; 0.1656 0.4164 0.7535; 0.9998 0.4936 0.0026; 0.1634 0.9224 0.2530; 0.0009 0.5004 0.5059; 0.1611 0.7536 0.5129; 0.9971 0.6691 0.7526; 0.1643 0.9228 0.7488; 0.3331 0.1734 0.2604; 0.5009 0.4119 0.2541; 0.5083 0.2498 0.5021; 0.3331 0.4974 0.0067; 0.5006 0.7492 0.9965; 0.5051 0.9215 0.2538; 0.5081 0.7528 0.5037; 0.4998 0.9157 0.7478; 0.8347 0.2450 0.0062; 0.6650 0.1623 0.2558; 0.6712 0.9973 0.5037; 0.8341 0.2412 0.4995; 0.6717 0.1568 0.7483; 0.6643 0.5034 0.0054; 0.8326 0.7519 0.9959; 0.8316 0.9245 0.2524; 0.6689 0.5045 0.5006; 0.8332 0.7516 0.5079; 0.6688 0.6751 0.7525; 0.8389 0.9163 0.7491", "Sc": "0.1659 0.7542 0.9808; 0.3305 0.0030 0.0076; 0.5030 0.2529 0.0006; 0.3332 0.9977 0.4839; 0.3293 0.1668 0.7380; 0.4989 0.4182 0.7467; 0.3360 0.6739 0.2459; 0.3296 0.4959 0.4877; 0.3372 0.6647 0.7400; 0.6714 0.9949 0.9946; 0.8308 0.4072 0.2483; 0.6631 0.6739 0.2454", "Gd": "0.0024 0.6713 0.2470; 0.8341 0.4117 0.7459", "N": "0.9997 0.0010 0.1900; 0.1665 0.2435 0.1908; 0.9997 0.1623 0.4383; 0.1514 0.4108 0.4361; 0.0009 0.9996 0.6882; 0.1489 0.2551 0.6896; 0.9986 0.1685 0.9413; 0.1669 0.4154 0.9430; 0.0072 0.4836 0.1869; 0.1800 0.7700 0.1772; 0.9991 0.6671 0.4625; 0.1515 0.9112 0.4404; 0.0181 0.5112 0.6917; 0.1588 0.7578 0.7047; 0.9887 0.6575 0.9447; 0.1593 0.9299 0.9348; 0.3341 0.0068 0.2163; 0.5009 0.2473 0.2020; 0.3312 0.1810 0.4514; 0.5132 0.4127 0.4428; 0.3333 0.9911 0.6859; 0.5141 0.2435 0.6903; 0.3271 0.1730 0.9387; 0.5005 0.4260 0.9466; 0.3315 0.4901 0.2001; 0.4987 0.7652 0.1833; 0.3322 0.6784 0.4531; 0.5147 0.9126 0.4404; 0.3237 0.4911 0.6845; 0.5109 0.7564 0.6897; 0.3418 0.6588 0.9436; 0.4956 0.9100 0.9353; 0.6657 0.0032 0.1953; 0.8323 0.2331 0.1933; 0.6676 0.1617 0.4430; 0.8341 0.4139 0.4577; 0.6686 0.9935 0.6937; 0.8339 0.2240 0.6828; 0.6761 0.1676 0.9358; 0.8295 0.4129 0.9654; 0.6569 0.4987 0.1924; 0.8230 0.7691 0.1806; 0.6711 0.6687 0.4453; 0.8340 0.9159 0.4422; 0.6562 0.5189 0.6860; 0.8348 0.7527 0.6955; 0.6680 0.6681 0.9431; 0.8469 0.9126 0.9349"}}, "run_times": ["one phase's search with PET-MAD, and its r²SCAN+rVV10 relaxations in our DFT code, 6 runs (96 atoms): 119 to 210 s each on 8 vCPUs (AMD EPYC).", "one route's r²SCAN+rVV10 relaxations and elastic bands in our DFT code, with starts and steps from PET-MAD (96 atoms): 868 s on 8 vCPUs (AMD EPYC).", "r²SCAN+rVV10 single points in our DFT code, with a search for lower electronic states and Bader charges (96 atoms): 675 s on 16 vCPUs (AMD EPYC).", "the phases, bands and saddle relaxed again in r²SCAN, in our DFT code, with steps from PET-MAD (96 atoms): 1,976 s on 8 vCPUs (AMD EPYC).", "r²SCAN single points in our DFT code, with a search for lower electronic states (96 atoms): 292 s on 16 vCPUs (AMD EPYC).", "the phases, bands and saddle relaxed again in PBEsol, in our DFT code, with steps from PET-MAD (96 atoms): 556 s on 8 vCPUs (AMD EPYC).", "PBEsol single points in our DFT code, with a search for lower electronic states (96 atoms): 177 s on 16 vCPUs (AMD EPYC).", "the phases, bands and saddle relaxed again in LDA, in our DFT code, with steps from PET-MAD (96 atoms): 481 s on 8 vCPUs (AMD EPYC).", "LDA single points in our DFT code, with a search for lower electronic states (96 atoms): 141 s on 16 vCPUs (AMD EPYC).", "HSE06 single points in our DFT code, with a search for lower electronic states (96 atoms): 44 s on one H200."]}